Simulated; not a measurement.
{"material": "amorphous Hf₀.₈Ga₀.₂O₁.₉ on 4H-SiC", "family": "amorphous insulators on GaN and silicon carbide", "design": {"channel": "4H-SiC", "host": "Hf", "guest": "Ga", "share": 0.2, "nitrogen": 0}, "what": "one periodic stack of amorphous Hf₀.₈Ga₀.₂O₁.₉ and 4H-SiC(0001), with two interfaces", "formula": "Ga6Hf24C120H24O69Si120", "method": "Quenched from the melt with the learned potential PET-MAD, and partly relaxed in r²SCAN with the channel's inner planes held. The barriers use this stack's line-up, HSE06 edges for the channel, and dielectric-dependent PBE0 edges for the vibrating glass. The channel is two mirrored halves, whose backs are capped with hydrogen and face each other across a gap.", "check_against_measurements": {"summary": "Barriers for holes were compared with 18 photoemission values from three groups, mostly of simple oxides on GaN. A change of insulator within one group's values was 0.63 eV off, against 1.03 eV for predicting no change, but among the metal oxides alone it was hardly better than predicting no change. Barriers for electrons failed the same check (1.6 eV off, no better than no change), and oxynitrides, the interface's own dipole and the other properties are unchecked.", "properties": {"barrier for holes": {"bar": "missed, with an error in a change of 0.63 eV, where 0.5 was allowed and predicting no change gives 1.03", "least_change_taken_as_resolved": "0.65 eV"}}, "failed": {"barrier for electrons": "an error in a change of 1.63 eV, against a bar of 0.50 and 1.60 for predicting no change"}}, "known_limit": "Against 12 measured cases on GaN and SiC, ten of this method's conduction edges were within about 0.8 eV, as often high as low. MgO's was about 3 eV too low, and that of an oxide of Al and Ti 1.5 eV too high. So a change in the barrier for electrons between insulators was no better than predicting none.", "caveats": ["By our own rule, a cell is partly crystallised if its cations' strongest Bragg peak is over half a perfect crystal's. Glassy ones have 0.15 to 0.4 of it, and some lie between.", "The hybrid's gaps of these glasses can miss those of real films by about 2 eV either way. Silica's is 9.9 eV against a measured 8.9 (Afanas'ev and Stesmans, 2000), and MgO's barriers on GaN are 2.3 eV for holes and 0.1 for electrons, against a measured 1.2 and 2.8 (Supardan and colleagues, 2019)."], "against_photoemission": "This very pair wasn't compared. In the check's HfO₂ on 4H-SiC, the insulator's conduction edge over the channel's valence edge is 0.23 eV above one group's measured value, and the barrier for holes is 0.57 eV above one group's measured value. This design may miss by another amount.", "quench_ps": 14.1, "partly_crystallised": false, "strongest_bragg_peak_of_the_cations": 0.295, "barriers_ev": {"electrons": 0.92, "holes": 1.662}, "r2scan_gap_at_one_k_point_ev": 2.665, "largest_force_left_ev_angstrom": 0.039, "structure_from_learned_potential": {"lattice_angstrom": [[9.228, 5.328, 0.0], [-9.228, 5.328, 0.0], [0.0, 0.0, 43.54]], "sites_fractional": [["Si", 0.9997, 0.499, 0.6287], ["Si", 0.1657, 0.8333, 0.6274], ["Si", 0.0006, 0.9959, 0.6302], ["Si", 0.1649, 0.3309, 0.6285], ["Si", 0.3323, 0.6699, 0.6271], ["Si", 0.3334, 0.1669, 0.6291], ["Si", 0.4973, 0.5009, 0.6296], ["Si", 0.6637, 0.8313, 0.6306], ["Si", 0.5002, 0.0016, 0.6294], ["Si", 0.6634, 0.3324, 0.6296], ["Si", 0.8333, 0.6661, 0.6293], ["Si", 0.8329, 0.165, 0.6304], ["C", 0.1647, 0.6667, 0.6139], ["C", 0.3341, 0.0009, 0.6148], ["C", 0.1654, 0.1643, 0.6152], ["C", 0.3305, 0.5, 0.6148], ["C", 0.5014, 0.8359, 0.6145], ["C", 0.4978, 0.3343, 0.615], ["C", 0.6657, 0.6665, 0.6156], ["C", 0.8333, 0.9974, 0.6165], ["C", 0.6669, 0.1665, 0.6154], ["C", 0.8318, 0.4985, 0.6155], ["C", 0.9993, 0.8326, 0.6142], ["C", 0.9983, 0.3309, 0.6149], ["Si", 0.166, 0.6665, 0.5709], ["Si", 0.3339, 0.0004, 0.5714], ["Si", 0.1662, 0.1659, 0.5716], ["Si", 0.3328, 0.4998, 0.5714], ["Si", 0.5008, 0.8343, 0.5713], ["Si", 0.4996, 0.3336, 0.5717], ["Si", 0.6665, 0.6668, 0.5719], ["Si", 0.8332, 0.9993, 0.5723], ["Si", 0.6668, 0.1665, 0.5718], ["Si", 0.8329, 0.4996, 0.5718], ["Si", 0.9996, 0.8334, 0.5713], ["Si", 0.9993, 0.3326, 0.5716], ["C", 0.1667, 0.5, 0.5572], ["C", 0.3333, 0.8333, 0.5572], ["C", 0.1667, 1.0, 0.5572], ["C", 0.3333, 0.3333, 0.5572], ["C", 0.5, 0.6667, 0.5572], ["C", 0.5, 0.1667, 0.5572], ["C", 0.6667, 0.5, 0.5572], ["C", 0.8333, 0.8333, 0.5572], ["C", 0.6667, 1.0, 0.5572], ["C", 0.8333, 0.3333, 0.5572], ["C", 0.0, 0.6667, 0.5572], ["C", 0.0, 0.1667, 0.5572], ["Si", 0.1667, 0.5, 0.5137], ["Si", 0.3333, 0.8333, 0.5137], ["Si", 0.1667, 1.0, 0.5137], ["Si", 0.3333, 0.3333, 0.5137], ["Si", 0.5, 0.6667, 0.5137], ["Si", 0.5, 0.1667, 0.5137], ["Si", 0.6667, 0.5, 0.5137], ["Si", 0.8333, 0.8333, 0.5137], ["Si", 0.6667, 1.0, 0.5137], ["Si", 0.8333, 0.3333, 0.5137], ["Si", 0.0, 0.6667, 0.5137], ["Si", 0.0, 0.1667, 0.5137], ["C", 0.1667, 0.6667, 0.4993], ["C", 0.3333, 0.0, 0.4993], ["C", 0.1667, 0.1667, 0.4993], ["C", 0.3333, 0.5, 0.4993], ["C", 0.5, 0.8333, 0.4993], ["C", 0.5, 0.3333, 0.4993], ["C", 0.6667, 0.6667, 0.4993], ["C", 0.8333, 0.0, 0.4993], ["C", 0.6667, 0.1667, 0.4993], ["C", 0.8333, 0.5, 0.4993], ["C", 0.0, 0.8333, 0.4993], ["C", 0.0, 0.3333, 0.4993], ["Si", 0.1667, 0.6667, 0.4559], ["Si", 0.3333, 0.0, 0.4559], ["Si", 0.1667, 0.1667, 0.4559], ["Si", 0.3333, 0.5, 0.4559], ["Si", 0.5, 0.8333, 0.4559], ["Si", 0.5, 0.3333, 0.4559], ["Si", 0.6667, 0.6667, 0.4559], ["Si", 0.8333, 0.0, 0.4559], ["Si", 0.6667, 0.1667, 0.4559], ["Si", 0.8333, 0.5, 0.4559], ["Si", 0.0, 0.8333, 0.4559], ["Si", 0.0, 0.3333, 0.4559], ["C", 1.0, 0.5, 0.4416], ["C", 0.1667, 0.8333, 0.4416], ["C", 0.0, 0.0, 0.4416], ["C", 0.1667, 0.3333, 0.4416], ["C", 0.3333, 0.6667, 0.4416], ["C", 0.3333, 0.1667, 0.4416], ["C", 0.5, 0.5, 0.4416], ["C", 0.6667, 0.8333, 0.4416], ["C", 0.5, 1.0, 0.4416], ["C", 0.6667, 0.3333, 0.4416], ["C", 0.8333, 0.6667, 0.4416], ["C", 0.8333, 0.1667, 0.4416], ["Si", 1.0, 0.5, 0.3981], ["Si", 0.1667, 0.8333, 0.3981], ["Si", 0.0, 0.0, 0.3981], ["Si", 0.1667, 0.3333, 0.3981], ["Si", 0.3333, 0.6667, 0.3981], ["Si", 0.3333, 0.1667, 0.3981], ["Si", 0.5, 0.5, 0.3981], ["Si", 0.6667, 0.8333, 0.3981], ["Si", 0.5, 1.0, 0.3981], ["Si", 0.6667, 0.3333, 0.3981], ["Si", 0.8333, 0.6667, 0.3981], ["Si", 0.8333, 0.1667, 0.3981], ["C", 0.1667, 0.6667, 0.3836], ["C", 0.3333, 0.0, 0.3836], ["C", 0.1667, 0.1667, 0.3836], ["C", 0.3333, 0.5, 0.3836], ["C", 0.5, 0.8333, 0.3836], ["C", 0.5, 0.3333, 0.3836], ["C", 0.6667, 0.6667, 0.3836], ["C", 0.8333, 0.0, 0.3836], ["C", 0.6667, 0.1667, 0.3836], ["C", 0.8333, 0.5, 0.3836], ["C", 0.0, 0.8333, 0.3836], ["C", 0.0, 0.3333, 0.3836], ["H", 0.1667, 0.6667, 0.359], ["H", 0.3333, 0.0, 0.359], ["H", 0.1667, 0.1667, 0.359], ["H", 0.3333, 0.5, 0.359], ["H", 0.5, 0.8333, 0.359], ["H", 0.5, 0.3333, 0.359], ["H", 0.6667, 0.6667, 0.359], ["H", 0.8333, 0.0, 0.359], ["H", 0.6667, 0.1667, 0.359], ["H", 0.8333, 0.5, 0.359], ["H", 0.0, 0.8333, 0.359], ["H", 0.0, 0.3333, 0.359], ["Si", 0.0008, 0.5047, 0.0006], ["Si", 0.1659, 0.8371, 0.9991], ["Si", 0.9988, 0.0034, 0.9996], ["Si", 0.1666, 0.337, 0.0003], ["Si", 0.3341, 0.671, 0.0006], ["Si", 0.3321, 0.1693, 0.9994], ["Si", 0.4976, 0.4976, 0.9999], ["Si", 0.6639, 0.834, 0.0002], ["Si", 0.5048, 0.0023, 0.9976], ["Si", 0.6675, 0.3375, 0.9993], ["Si", 0.8352, 0.6718, 0.9995], ["Si", 0.8359, 0.1763, 0.0], ["C", 0.1669, 0.6707, 0.0145], ["C", 0.336, 0.0025, 0.0124], ["C", 0.1656, 0.1695, 0.0144], ["C", 0.3341, 0.5022, 0.0143], ["C", 0.5009, 0.8364, 0.0145], ["C", 0.5001, 0.3344, 0.0143], ["C", 0.666, 0.6673, 0.0134], ["C", 0.8309, 0.0038, 0.0135], ["C", 0.6673, 0.1706, 0.0137], ["C", 0.834, 0.5049, 0.014], ["C", 0.9992, 0.8368, 0.0142], ["C", 0.002, 0.3386, 0.015], ["Si", 0.1666, 0.6675, 0.0578], ["Si", 0.3341, 0.0004, 0.0569], ["Si", 0.1665, 0.1671, 0.0577], ["Si", 0.3334, 0.5, 0.0578], ["Si", 0.5003, 0.8343, 0.0578], ["Si", 0.5, 0.3333, 0.0577], ["Si", 0.6666, 0.6666, 0.0576], ["Si", 0.8327, 0.0008, 0.0575], ["Si", 0.6665, 0.1671, 0.0574], ["Si", 0.8334, 0.5011, 0.0577], ["Si", 0.9998, 0.8338, 0.0577], ["Si", 0.0004, 0.3341, 0.0581], ["C", 0.1667, 0.5, 0.0722], ["C", 0.3333, 0.8333, 0.0722], ["C", 0.1667, 1.0, 0.0722], ["C", 0.3333, 0.3333, 0.0722], ["C", 0.5, 0.6667, 0.0722], ["C", 0.5, 0.1667, 0.0722], ["C", 0.6667, 0.5, 0.0722], ["C", 0.8333, 0.8333, 0.0722], ["C", 0.6667, 1.0, 0.0722], ["C", 0.8333, 0.3333, 0.0722], ["C", 0.0, 0.6667, 0.0722], ["C", 0.0, 0.1667, 0.0722], ["Si", 0.1667, 0.5, 0.1157], ["Si", 0.3333, 0.8333, 0.1157], ["Si", 0.1667, 1.0, 0.1157], ["Si", 0.3333, 0.3333, 0.1157], ["Si", 0.5, 0.6667, 0.1157], ["Si", 0.5, 0.1667, 0.1157], ["Si", 0.6667, 0.5, 0.1157], ["Si", 0.8333, 0.8333, 0.1157], ["Si", 0.6667, 1.0, 0.1157], ["Si", 0.8333, 0.3333, 0.1157], ["Si", 0.0, 0.6667, 0.1157], ["Si", 0.0, 0.1667, 0.1157], ["C", 0.1667, 0.6667, 0.1301], ["C", 0.3333, 0.0, 0.1301], ["C", 0.1667, 0.1667, 0.1301], ["C", 0.3333, 0.5, 0.1301], ["C", 0.5, 0.8333, 0.1301], ["C", 0.5, 0.3333, 0.1301], ["C", 0.6667, 0.6667, 0.1301], ["C", 0.8333, 0.0, 0.1301], ["C", 0.6667, 0.1667, 0.1301], ["C", 0.8333, 0.5, 0.1301], ["C", 0.0, 0.8333, 0.1301], ["C", 0.0, 0.3333, 0.1301], ["Si", 0.1667, 0.6667, 0.1735], ["Si", 0.3333, 0.0, 0.1735], ["Si", 0.1667, 0.1667, 0.1735], ["Si", 0.3333, 0.5, 0.1735], ["Si", 0.5, 0.8333, 0.1735], ["Si", 0.5, 0.3333, 0.1735], ["Si", 0.6667, 0.6667, 0.1735], ["Si", 0.8333, 0.0, 0.1735], ["Si", 0.6667, 0.1667, 0.1735], ["Si", 0.8333, 0.5, 0.1735], ["Si", 0.0, 0.8333, 0.1735], ["Si", 0.0, 0.3333, 0.1735], ["C", 1.0, 0.5, 0.1878], ["C", 0.1667, 0.8333, 0.1878], ["C", 0.0, 0.0, 0.1878], ["C", 0.1667, 0.3333, 0.1878], ["C", 0.3333, 0.6667, 0.1878], ["C", 0.3333, 0.1667, 0.1878], ["C", 0.5, 0.5, 0.1878], ["C", 0.6667, 0.8333, 0.1878], ["C", 0.5, 1.0, 0.1878], ["C", 0.6667, 0.3333, 0.1878], ["C", 0.8333, 0.6667, 0.1878], ["C", 0.8333, 0.1667, 0.1878], ["Si", 1.0, 0.5, 0.2313], ["Si", 0.1667, 0.8333, 0.2313], ["Si", 0.0, 0.0, 0.2313], ["Si", 0.1667, 0.3333, 0.2313], ["Si", 0.3333, 0.6667, 0.2313], ["Si", 0.3333, 0.1667, 0.2313], ["Si", 0.5, 0.5, 0.2313], ["Si", 0.6667, 0.8333, 0.2313], ["Si", 0.5, 1.0, 0.2313], ["Si", 0.6667, 0.3333, 0.2313], ["Si", 0.8333, 0.6667, 0.2313], ["Si", 0.8333, 0.1667, 0.2313], ["C", 0.1667, 0.6667, 0.2458], ["C", 0.3333, 0.0, 0.2458], ["C", 0.1667, 0.1667, 0.2458], ["C", 0.3333, 0.5, 0.2458], ["C", 0.5, 0.8333, 0.2458], ["C", 0.5, 0.3333, 0.2458], ["C", 0.6667, 0.6667, 0.2458], ["C", 0.8333, 0.0, 0.2458], ["C", 0.6667, 0.1667, 0.2458], ["C", 0.8333, 0.5, 0.2458], ["C", 0.0, 0.8333, 0.2458], ["C", 0.0, 0.3333, 0.2458], ["H", 0.1667, 0.6667, 0.2704], ["H", 0.3333, 0.0, 0.2704], ["H", 0.1667, 0.1667, 0.2704], ["H", 0.3333, 0.5, 0.2704], ["H", 0.5, 0.8333, 0.2704], ["H", 0.5, 0.3333, 0.2704], ["H", 0.6667, 0.6667, 0.2704], ["H", 0.8333, 0.0, 0.2704], ["H", 0.6667, 0.1667, 0.2704], ["H", 0.8333, 0.5, 0.2704], ["H", 0.0, 0.8333, 0.2704], ["H", 0.0, 0.3333, 0.2704], ["Hf", 0.7602, 0.3425, 0.754], ["Hf", 0.3176, 0.8305, 0.6961], ["O", 0.2593, 0.5517, 0.7148], ["O", 0.8625, 0.7121, 0.7326], ["O", 0.4877, 0.5129, 0.6668], ["Hf", 0.0355, 0.5595, 0.8744], ["O", 0.0394, 0.2213, 0.7211], ["O", 0.3705, 0.9931, 0.8535], ["O", 0.9961, 0.4081, 0.8396], ["O", 0.4307, 0.2611, 0.8997], ["Hf", 0.207, 0.8899, 0.8259], ["Hf", 0.6845, 0.0116, 0.6993], ["O", 0.7993, 0.0343, 0.9163], ["O", 0.9591, 0.4386, 0.7314], ["O", 0.4582, 0.5529, 0.8418], ["Hf", 0.5085, 0.2178, 0.7008], ["O", 0.8762, 0.5446, 0.9067], ["Hf", 0.1687, 0.1639, 0.6976], ["O", 0.0165, 0.989, 0.6685], ["O", 0.1341, 0.741, 0.7216], ["O", 0.0632, 0.711, 0.8453], ["O", 0.3374, 0.6883, 0.6645], ["O", 0.8298, 0.6793, 0.9601], ["Hf", 0.1779, 0.5292, 0.9352], ["O", 0.991, 0.0048, 0.9625], ["Hf", 0.9367, 0.1286, 0.7641], ["O", 0.1594, 0.3186, 0.6667], ["O", 0.547, 0.8711, 0.8933], ["O", 0.4148, 0.3903, 0.787], ["O", 0.6675, 0.1352, 0.8439], ["O", 0.0197, 0.8913, 0.8978], ["Hf", 0.2491, 0.2018, 0.8093], ["O", 0.3278, 0.1849, 0.9625], ["Hf", 0.5808, 0.4653, 0.8204], ["O", 0.356, 0.2842, 0.7198], ["Ga", 0.7208, 0.0551, 0.8776], ["O", 0.2887, 0.0665, 0.7858], ["O", 0.175, 0.2701, 0.847], ["O", 0.496, 0.0033, 0.6679], ["O", 0.1753, 0.8025, 0.7804], ["O", 0.1681, 0.8341, 0.6654], ["Hf", 0.4669, 0.6423, 0.697], ["O", 0.8526, 0.2003, 0.962], ["O", 0.6475, 0.8289, 0.6687], ["O", 0.6181, 0.3839, 0.7313], ["O", 0.1648, 0.3445, 0.9618], ["Ga", 0.9678, 0.1358, 0.9397], ["O", 0.218, 0.5557, 0.7897], ["Hf", 0.758, 0.7719, 0.7592], ["O", 0.4265, 0.2642, 0.8364], ["O", 0.6515, 0.8149, 0.9615], ["O", 0.8488, 0.6786, 0.6664], ["O", 0.9033, 0.9463, 0.7812], ["Hf", 0.0427, 0.0642, 0.8722], ["Ga", 0.2256, 0.9547, 0.7519], ["Hf", 0.5176, 0.1917, 0.8679], ["O", 0.8122, 0.2075, 0.7796], ["O", 0.2496, 0.6006, 0.863], ["O", 0.1157, 0.2539, 0.7868], ["O", 0.6425, 0.3208, 0.6664], ["Hf", 0.4637, 0.6529, 0.8817], ["Ga", 0.6554, 0.6539, 0.9429], ["O", 0.3318, 0.1666, 0.6672], ["O", 0.7025, 0.406, 0.8486], ["O", 0.8309, 0.1568, 0.6681], ["O", 0.8635, 0.0391, 0.8576], ["Hf", 0.2086, 0.4596, 0.8296], ["O", 0.6761, 0.1978, 0.9003], ["Ga", 0.6152, 0.9366, 0.9345], ["Ga", 0.4811, 0.4255, 0.7482], ["O", 0.6269, 0.6531, 0.9028], ["O", 0.1169, 0.0083, 0.8342], ["Hf", 0.328, 0.3096, 0.9294], ["O", 0.5541, 0.6167, 0.7353], ["O", 0.4989, 0.4931, 0.9613], ["O", 0.6442, 0.3294, 0.7916], ["O", 0.6813, 0.3469, 0.962], ["Hf", 0.0973, 0.6002, 0.7643], ["Hf", 0.7918, 0.3155, 0.821], ["O", 0.3668, 0.0137, 0.7204], ["O", 0.1041, 0.9873, 0.7248], ["Hf", 0.8138, 0.3501, 0.9295], ["O", 0.667, 0.1736, 0.72], ["O", 0.6922, 0.6323, 0.7926], ["O", 0.1547, 0.6848, 0.9115], ["O", 0.492, 0.8349, 0.7146], ["O", 0.0126, 0.4971, 0.6658], ["O", 0.1208, 0.1889, 0.9115], ["O", 0.5241, 0.9983, 0.9604], ["Hf", 0.0113, 0.7522, 0.9275], ["Hf", 0.9931, 0.7974, 0.6979], ["O", 0.3308, 0.5011, 0.9119], ["O", 0.3297, 0.6695, 0.9634], ["O", 0.9125, 0.4962, 0.7852], ["O", 0.1471, 0.8338, 0.9622], ["O", 0.7782, 0.9615, 0.732], ["Hf", 0.0694, 0.4075, 0.6987], ["O", 0.0044, 0.3884, 0.9077], ["O", 0.0005, 0.5028, 0.9625]]}, "structure_after_r2scan": {"lattice_angstrom": [[9.228, 5.328, 0.0], [-9.228, 5.328, 0.0], [0.0, 0.0, 43.54]], "sites_fractional": [["Si", 0.0002, 0.4979, 0.6289], ["Si", 0.1655, 0.8318, 0.6275], ["Si", 0.0006, 0.9944, 0.6304], ["Si", 0.1654, 0.3293, 0.6286], ["Si", 0.3322, 0.668, 0.6274], ["Si", 0.3338, 0.1654, 0.6293], ["Si", 0.4978, 0.4997, 0.63], ["Si", 0.6636, 0.8296, 0.6306], ["Si", 0.5003, 0.0004, 0.6295], ["Si", 0.664, 0.3314, 0.63], ["Si", 0.8333, 0.6647, 0.6296], ["Si", 0.8333, 0.1642, 0.6307], ["C", 0.1651, 0.6656, 0.614], ["C", 0.334, 0.9995, 0.6149], ["C", 0.1658, 0.163, 0.6153], ["C", 0.3309, 0.4987, 0.615], ["C", 0.5009, 0.8343, 0.6147], ["C", 0.4985, 0.3333, 0.6153], ["C", 0.6659, 0.6653, 0.6158], ["C", 0.8332, 0.9966, 0.6168], ["C", 0.6674, 0.1657, 0.6157], ["C", 0.8321, 0.4974, 0.6157], ["C", 0.9991, 0.8311, 0.6144], ["C", 0.9989, 0.3299, 0.6152], ["Si", 0.1661, 0.6663, 0.5711], ["Si", 0.3338, 0.0001, 0.5715], ["Si", 0.1663, 0.1657, 0.5717], ["Si", 0.3328, 0.4995, 0.5715], ["Si", 0.5007, 0.834, 0.5715], ["Si", 0.4997, 0.3335, 0.5718], ["Si", 0.6665, 0.6665, 0.5721], ["Si", 0.8332, 0.9991, 0.5724], ["Si", 0.6669, 0.1664, 0.572], ["Si", 0.8328, 0.4993, 0.572], ["Si", 0.9996, 0.833, 0.5714], ["Si", 0.9994, 0.3323, 0.5717], ["C", 0.1667, 0.5, 0.5572], ["C", 0.3333, 0.8333, 0.5572], ["C", 0.1667, 1.0, 0.5572], ["C", 0.3333, 0.3333, 0.5572], ["C", 0.5, 0.6667, 0.5572], ["C", 0.5, 0.1667, 0.5572], ["C", 0.6667, 0.5, 0.5572], ["C", 0.8333, 0.8333, 0.5572], ["C", 0.6667, 1.0, 0.5572], ["C", 0.8333, 0.3333, 0.5572], ["C", 0.0, 0.6667, 0.5572], ["C", 0.0, 0.1667, 0.5572], ["Si", 0.1667, 0.5, 0.5137], ["Si", 0.3333, 0.8333, 0.5137], ["Si", 0.1667, 1.0, 0.5137], ["Si", 0.3333, 0.3333, 0.5137], ["Si", 0.5, 0.6667, 0.5137], ["Si", 0.5, 0.1667, 0.5137], ["Si", 0.6667, 0.5, 0.5137], ["Si", 0.8333, 0.8333, 0.5137], ["Si", 0.6667, 1.0, 0.5137], ["Si", 0.8333, 0.3333, 0.5137], ["Si", 0.0, 0.6667, 0.5137], ["Si", 0.0, 0.1667, 0.5137], ["C", 0.1667, 0.6667, 0.4993], ["C", 0.3333, 0.0, 0.4993], ["C", 0.1667, 0.1667, 0.4993], ["C", 0.3333, 0.5, 0.4993], ["C", 0.5, 0.8333, 0.4993], ["C", 0.5, 0.3333, 0.4993], ["C", 0.6667, 0.6667, 0.4993], ["C", 0.8333, 0.0, 0.4993], ["C", 0.6667, 0.1667, 0.4993], ["C", 0.8333, 0.5, 0.4993], ["C", 0.0, 0.8333, 0.4993], ["C", 0.0, 0.3333, 0.4993], ["Si", 0.1667, 0.6667, 0.4559], ["Si", 0.3333, 0.0, 0.4559], ["Si", 0.1667, 0.1667, 0.4559], ["Si", 0.3333, 0.5, 0.4559], ["Si", 0.5, 0.8333, 0.4559], ["Si", 0.5, 0.3333, 0.4559], ["Si", 0.6667, 0.6667, 0.4559], ["Si", 0.8333, 0.0, 0.4559], ["Si", 0.6667, 0.1667, 0.4559], ["Si", 0.8333, 0.5, 0.4559], ["Si", 0.0, 0.8333, 0.4559], ["Si", 0.0, 0.3333, 0.4559], ["C", 1.0, 0.5, 0.4416], ["C", 0.1667, 0.8333, 0.4416], ["C", 0.0, 0.0, 0.4416], ["C", 0.1667, 0.3333, 0.4416], ["C", 0.3333, 0.6667, 0.4416], ["C", 0.3333, 0.1667, 0.4416], ["C", 0.5, 0.5, 0.4416], ["C", 0.6667, 0.8333, 0.4416], ["C", 0.5, 1.0, 0.4416], ["C", 0.6667, 0.3333, 0.4416], ["C", 0.8333, 0.6667, 0.4416], ["C", 0.8333, 0.1667, 0.4416], ["Si", 1.0, 0.5, 0.3981], ["Si", 0.1667, 0.8333, 0.3981], ["Si", 0.0, 0.0, 0.3981], ["Si", 0.1667, 0.3333, 0.3981], ["Si", 0.3333, 0.6667, 0.3981], ["Si", 0.3333, 0.1667, 0.3981], ["Si", 0.5, 0.5, 0.3981], ["Si", 0.6667, 0.8333, 0.3981], ["Si", 0.5, 1.0, 0.3981], ["Si", 0.6667, 0.3333, 0.3981], ["Si", 0.8333, 0.6667, 0.3981], ["Si", 0.8333, 0.1667, 0.3981], ["C", 0.1667, 0.6667, 0.3836], ["C", 0.3333, 0.0, 0.3836], ["C", 0.1667, 0.1667, 0.3836], ["C", 0.3333, 0.5, 0.3836], ["C", 0.5, 0.8333, 0.3836], ["C", 0.5, 0.3333, 0.3836], ["C", 0.6667, 0.6667, 0.3836], ["C", 0.8333, 0.0, 0.3836], ["C", 0.6667, 0.1667, 0.3836], ["C", 0.8333, 0.5, 0.3836], ["C", 0.0, 0.8333, 0.3836], ["C", 0.0, 0.3333, 0.3836], ["H", 0.1667, 0.6667, 0.359], ["H", 0.3333, 0.0, 0.359], ["H", 0.1667, 0.1667, 0.359], ["H", 0.3333, 0.5, 0.359], ["H", 0.5, 0.8333, 0.359], ["H", 0.5, 0.3333, 0.359], ["H", 0.6667, 0.6667, 0.359], ["H", 0.8333, 0.0, 0.359], ["H", 0.6667, 0.1667, 0.359], ["H", 0.8333, 0.5, 0.359], ["H", 0.0, 0.8333, 0.359], ["H", 0.0, 0.3333, 0.359], ["Si", 0.0014, 0.5027, 0.0007], ["Si", 0.1658, 0.8347, 0.9995], ["Si", 0.9989, 0.0018, 0.9999], ["Si", 0.1666, 0.3344, 0.0005], ["Si", 0.3337, 0.6686, 0.0009], ["Si", 0.3324, 0.1675, 0.9996], ["Si", 0.498, 0.4957, 0.0002], ["Si", 0.664, 0.8315, 0.0005], ["Si", 0.5051, 1.0, 0.9979], ["Si", 0.6679, 0.3353, 0.9995], ["Si", 0.8356, 0.6696, 0.9998], ["Si", 0.8358, 0.1738, 0.0003], ["C", 0.167, 0.669, 0.0148], ["C", 0.3362, 0.0008, 0.0125], ["C", 0.1659, 0.1675, 0.0146], ["C", 0.3342, 0.5002, 0.0144], ["C", 0.5007, 0.8339, 0.0146], ["C", 0.5005, 0.3326, 0.0144], ["C", 0.6664, 0.6655, 0.0136], ["C", 0.8307, 0.0016, 0.0136], ["C", 0.6673, 0.1686, 0.0139], ["C", 0.8344, 0.503, 0.0141], ["C", 0.9995, 0.8354, 0.0143], ["C", 0.0021, 0.3365, 0.0151], ["Si", 0.1665, 0.667, 0.0578], ["Si", 0.3342, 0.0, 0.0569], ["Si", 0.1664, 0.1667, 0.0577], ["Si", 0.3333, 0.4995, 0.0578], ["Si", 0.5001, 0.8338, 0.0578], ["Si", 0.5001, 0.3329, 0.0576], ["Si", 0.6666, 0.6662, 0.0577], ["Si", 0.8325, 0.0004, 0.0575], ["Si", 0.6664, 0.1667, 0.0574], ["Si", 0.8336, 0.5007, 0.0576], ["Si", 0.9998, 0.8335, 0.0576], ["Si", 0.0005, 0.3339, 0.0581], ["C", 0.1667, 0.5, 0.0722], ["C", 0.3333, 0.8333, 0.0722], ["C", 0.1667, 1.0, 0.0722], ["C", 0.3333, 0.3333, 0.0722], ["C", 0.5, 0.6667, 0.0722], ["C", 0.5, 0.1667, 0.0722], ["C", 0.6667, 0.5, 0.0722], ["C", 0.8333, 0.8333, 0.0722], ["C", 0.6667, 1.0, 0.0722], ["C", 0.8333, 0.3333, 0.0722], ["C", 0.0, 0.6667, 0.0722], ["C", 0.0, 0.1667, 0.0722], ["Si", 0.1667, 0.5, 0.1157], ["Si", 0.3333, 0.8333, 0.1157], ["Si", 0.1667, 1.0, 0.1157], ["Si", 0.3333, 0.3333, 0.1157], ["Si", 0.5, 0.6667, 0.1157], ["Si", 0.5, 0.1667, 0.1157], ["Si", 0.6667, 0.5, 0.1157], ["Si", 0.8333, 0.8333, 0.1157], ["Si", 0.6667, 1.0, 0.1157], ["Si", 0.8333, 0.3333, 0.1157], ["Si", 0.0, 0.6667, 0.1157], ["Si", 0.0, 0.1667, 0.1157], ["C", 0.1667, 0.6667, 0.1301], ["C", 0.3333, 0.0, 0.1301], ["C", 0.1667, 0.1667, 0.1301], ["C", 0.3333, 0.5, 0.1301], ["C", 0.5, 0.8333, 0.1301], ["C", 0.5, 0.3333, 0.1301], ["C", 0.6667, 0.6667, 0.1301], ["C", 0.8333, 0.0, 0.1301], ["C", 0.6667, 0.1667, 0.1301], ["C", 0.8333, 0.5, 0.1301], ["C", 0.0, 0.8333, 0.1301], ["C", 0.0, 0.3333, 0.1301], ["Si", 0.1667, 0.6667, 0.1735], ["Si", 0.3333, 0.0, 0.1735], ["Si", 0.1667, 0.1667, 0.1735], ["Si", 0.3333, 0.5, 0.1735], ["Si", 0.5, 0.8333, 0.1735], ["Si", 0.5, 0.3333, 0.1735], ["Si", 0.6667, 0.6667, 0.1735], ["Si", 0.8333, 0.0, 0.1735], ["Si", 0.6667, 0.1667, 0.1735], ["Si", 0.8333, 0.5, 0.1735], ["Si", 0.0, 0.8333, 0.1735], ["Si", 0.0, 0.3333, 0.1735], ["C", 1.0, 0.5, 0.1878], ["C", 0.1667, 0.8333, 0.1878], ["C", 0.0, 0.0, 0.1878], ["C", 0.1667, 0.3333, 0.1878], ["C", 0.3333, 0.6667, 0.1878], ["C", 0.3333, 0.1667, 0.1878], ["C", 0.5, 0.5, 0.1878], ["C", 0.6667, 0.8333, 0.1878], ["C", 0.5, 1.0, 0.1878], ["C", 0.6667, 0.3333, 0.1878], ["C", 0.8333, 0.6667, 0.1878], ["C", 0.8333, 0.1667, 0.1878], ["Si", 1.0, 0.5, 0.2313], ["Si", 0.1667, 0.8333, 0.2313], ["Si", 0.0, 0.0, 0.2313], ["Si", 0.1667, 0.3333, 0.2313], ["Si", 0.3333, 0.6667, 0.2313], ["Si", 0.3333, 0.1667, 0.2313], ["Si", 0.5, 0.5, 0.2313], ["Si", 0.6667, 0.8333, 0.2313], ["Si", 0.5, 1.0, 0.2313], ["Si", 0.6667, 0.3333, 0.2313], ["Si", 0.8333, 0.6667, 0.2313], ["Si", 0.8333, 0.1667, 0.2313], ["C", 0.1667, 0.6667, 0.2458], ["C", 0.3333, 0.0, 0.2458], ["C", 0.1667, 0.1667, 0.2458], ["C", 0.3333, 0.5, 0.2458], ["C", 0.5, 0.8333, 0.2458], ["C", 0.5, 0.3333, 0.2458], ["C", 0.6667, 0.6667, 0.2458], ["C", 0.8333, 0.0, 0.2458], ["C", 0.6667, 0.1667, 0.2458], ["C", 0.8333, 0.5, 0.2458], ["C", 0.0, 0.8333, 0.2458], ["C", 0.0, 0.3333, 0.2458], ["H", 0.1667, 0.6667, 0.2704], ["H", 0.3333, 0.0, 0.2704], ["H", 0.1667, 0.1667, 0.2704], ["H", 0.3333, 0.5, 0.2704], ["H", 0.5, 0.8333, 0.2704], ["H", 0.5, 0.3333, 0.2704], ["H", 0.6667, 0.6667, 0.2704], ["H", 0.8333, 0.0, 0.2704], ["H", 0.6667, 0.1667, 0.2704], ["H", 0.8333, 0.5, 0.2704], ["H", 0.0, 0.8333, 0.2704], ["H", 0.0, 0.3333, 0.2704], ["Hf", 0.7619, 0.3323, 0.7537], ["Hf", 0.3185, 0.8296, 0.6957], ["O", 0.2536, 0.5418, 0.7157], ["O", 0.8656, 0.7068, 0.733], ["O", 0.4871, 0.5099, 0.6673], ["Hf", 0.0372, 0.5508, 0.8743], ["O", 0.0392, 0.214, 0.7213], ["O", 0.3767, 0.9815, 0.8534], ["O", 0.0003, 0.3975, 0.8404], ["O", 0.4349, 0.2516, 0.8999], ["Hf", 0.2132, 0.8805, 0.8256], ["Hf", 0.685, 0.0047, 0.6991], ["O", 0.8029, 0.0317, 0.9171], ["O", 0.9573, 0.4317, 0.7308], ["O", 0.4617, 0.5415, 0.8423], ["Hf", 0.5099, 0.2132, 0.7006], ["O", 0.8776, 0.5364, 0.9068], ["Hf", 0.169, 0.1584, 0.6976], ["O", 0.0164, 0.9862, 0.6687], ["O", 0.1366, 0.7393, 0.7219], ["O", 0.0685, 0.704, 0.8456], ["O", 0.3364, 0.6834, 0.665], ["O", 0.8312, 0.6756, 0.9605], ["Hf", 0.1805, 0.5236, 0.9353], ["O", 0.9908, 0.0043, 0.9629], ["Hf", 0.9372, 0.1163, 0.7638], ["O", 0.1602, 0.3144, 0.6669], ["O", 0.5521, 0.8629, 0.894], ["O", 0.4173, 0.3773, 0.7873], ["O", 0.6756, 0.1255, 0.8445], ["O", 0.0235, 0.8839, 0.8988], ["Hf", 0.2516, 0.1902, 0.8094], ["O", 0.3293, 0.1823, 0.9628], ["Hf", 0.586, 0.4529, 0.8203], ["O", 0.3562, 0.2783, 0.7201], ["Ga", 0.7263, 0.0449, 0.8779], ["O", 0.2852, 0.0498, 0.7863], ["O", 0.1805, 0.2605, 0.8474], ["O", 0.4964, 0.0018, 0.6682], ["O", 0.1794, 0.7878, 0.7803], ["O", 0.1677, 0.8319, 0.6656], ["Hf", 0.4622, 0.6359, 0.6974], ["O", 0.8532, 0.1981, 0.9623], ["O", 0.647, 0.8261, 0.6688], ["O", 0.6189, 0.3762, 0.7321], ["O", 0.1634, 0.3388, 0.962], ["Ga", 0.9742, 0.1381, 0.9398], ["O", 0.2221, 0.5447, 0.7904], ["Hf", 0.7552, 0.7609, 0.7591], ["O", 0.4311, 0.2537, 0.8365], ["O", 0.6514, 0.8103, 0.9617], ["O", 0.8469, 0.6752, 0.6667], ["O", 0.8965, 0.9337, 0.7821], ["Hf", 0.0492, 0.0556, 0.8729], ["Ga", 0.2227, 0.94, 0.7517], ["Hf", 0.5218, 0.181, 0.8679], ["O", 0.8124, 0.1941, 0.7794], ["O", 0.2523, 0.5899, 0.8639], ["O", 0.1153, 0.238, 0.7871], ["O", 0.6455, 0.3202, 0.667], ["Hf", 0.4686, 0.6452, 0.8816], ["Ga", 0.6574, 0.6504, 0.9433], ["O", 0.3322, 0.1625, 0.6674], ["O", 0.7088, 0.3945, 0.8487], ["O", 0.8332, 0.1575, 0.6687], ["O", 0.868, 0.0254, 0.8586], ["Hf", 0.2137, 0.4501, 0.8303], ["O", 0.6761, 0.1884, 0.9012], ["Ga", 0.6182, 0.9348, 0.9349], ["Ga", 0.4817, 0.4187, 0.7483], ["O", 0.6296, 0.6432, 0.9031], ["O", 0.1255, 0.9992, 0.8355], ["Hf", 0.3349, 0.3058, 0.9291], ["O", 0.5504, 0.6095, 0.7358], ["O", 0.5007, 0.4899, 0.9616], ["O", 0.6507, 0.3214, 0.792], ["O", 0.6822, 0.3435, 0.9623], ["Hf", 0.1042, 0.5875, 0.7637], ["Hf", 0.7984, 0.3045, 0.8207], ["O", 0.3675, 0.0102, 0.7209], ["O", 0.1045, 0.9823, 0.7253], ["Hf", 0.814, 0.343, 0.93], ["O", 0.665, 0.1644, 0.7203], ["O", 0.6931, 0.6196, 0.7921], ["O", 0.1561, 0.677, 0.9113], ["O", 0.4904, 0.8294, 0.7147], ["O", 0.0141, 0.4964, 0.666], ["O", 0.1273, 0.1842, 0.9117], ["O", 0.5261, 0.9949, 0.9608], ["Hf", 0.0135, 0.7427, 0.9278], ["Hf", 0.9928, 0.793, 0.6978], ["O", 0.3367, 0.4975, 0.9126], ["O", 0.3276, 0.664, 0.9638], ["O", 0.9214, 0.4828, 0.7855], ["O", 0.1468, 0.8282, 0.9626], ["O", 0.777, 0.9521, 0.7317], ["Hf", 0.0645, 0.3978, 0.698], ["O", 0.005, 0.3786, 0.9086], ["O", 0.0028, 0.5012, 0.9626]]}, "definitions": "The barrier for holes is the channel's valence edge less the insulator's, and that for electrons is the insulator's conduction edge less the channel's. By our own rule, the glass's valence edge passes over one filled level for every 20 anions, which in oxides usually puts it 0.2 to 0.7 eV under the highest, and with nitrogen can put it further. Its conduction edge passes over up to as many empty levels that are spread over fewer than ten atoms.", "run_times": ["r²SCAN and HSE06 on the channel's crystal (8 atoms): 8 s on 16 vCPUs (Intel Xeon).", "melt, quench and vibrations of the glass with PET-MAD, 6 runs (116 atoms): 2,748 to 3,529 s each on 4 vCPUs (AMD EPYC).", "r²SCAN relaxation of the glass in the DFT code, 6 runs (116 atoms): 183 to 1,103 s each on 16 vCPUs (AMD EPYC).", "levels of the glass in the DFT code, once with HSE06 and twice with dielectric-dependent PBE0, 6 runs (116 atoms): 951 to 1,694 s each on 16 vCPUs (AMD EPYC).", "melt and quench of the insulator on the channel with PET-MAD, 10 runs (267 atoms): 1,238 to 2,472 s each on 16 vCPUs (AMD EPYC).", "r²SCAN relaxation of the stack in the DFT code, 10 runs (363 atoms): 192 to 507 s each on 16 vCPUs (AMD EPYC)."]}